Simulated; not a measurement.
{"formula": "Na2Hg2OsO6", "space_group": "C2/m", "property": "Mössbauer parameters", "of": {"nucleus": "189Os"}, "method": {"name": "r²SCAN", "program": "dft", "known_error": "These runs use's own PAW data, which differ from the ground state's."}, "notes": ["The parameters are for atoms at rest. Velocities are for the γ ray of 36.2 keV. The coupling is eQVzz, for the ground level's tabulated quadrupole moment Q of +860 mb (Stone, IAEA, INDC(NDS)-0833, 2021).", "The isomer shift is against a source of ¹⁸⁹Ir, from the density at the nucleus by a straight line that is fitted to the measured shifts of 5 sites. So few sites, none of them in an alloy, make the known error itself unsure, and three of them are complex ions, which we calculated in salts of our own choice. We haven't compared this nucleus's calculated couplings with measured ones.", "Spin–orbit coupling is left out, which can move the gradients at and beside Hg and Os. In our tests it moved some heavy elements' by next to nothing, and Bi's in Bi₂Se₃ by over half."], "values": {"sites": {"Os": {"isomer_shift_mm_per_s": -0.92, "quadrupole_coupling_mm_per_s": -18.51, "Vzz_1e21_V_per_m2": -26.0, "asymmetry": 0.2, "Vzz_axis": "towards a neighbouring O"}}}, "structure": {"cell": {"a": 5.592, "b": 10.378, "c": 6.515, "beta": 111.37}, "sites": [["Na", "4g", 0, 0.3303, 0], ["Hg", "4h", 0, 0.1391, 0.5], ["Os", "2a", 0, 0, 0], ["O", "4i", 0.3328, 0, 0.1534], ["O", "8j", 0.0527, 0.147, 0.8187]], "relaxed_in": "r²SCAN", "starting_structure": "a calculated one from the Alexandria database"}, "ground_state": {"method": "r²SCAN", "program": "dft", "energy_above_hull_meV_per_atom": 36, "magnetic_order": "none"}, "notes_on_the_results": {"notes": ["By Löwdin's projections in the DFT code, Os's d orbitals hold 5.64 electrons, and dxy + dx²−y² − (dxz + dyz)/2 − dz² is +0.80, with z along the axis of Vzz. These counts move charge from anions to cations, so they compare only between sites with like neighbours, and to about 0.03 electron. A positive imbalance makes Vzz more positive, but uneven p orbitals, which aren't counted, often outweigh it.", "The remaining notes are on the crystal's structure and ground state.", "At its size, the gap in r²SCAN is typically 20 to 40% too narrow, by our tests, and can be under half the real one."]}, "run_times": {"this_property": ["r²SCAN single point with electric field gradients (11 atoms, 240 k-points): 13 s on 4 vCPUs (Intel Xeon).", "r²SCAN single point (11 atoms, 240 k-points): 31 s on 4 vCPUs (Intel Xeon).", "Together these used 2.9 vCPU-minutes."]}}